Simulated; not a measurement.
{"title": "The residual resistivity of RuAl (CsCl type) with Ru on sites of Al, 6.1 for each 100 of all its sites, which is 12% of its Al sites", "composition, at.%": {"Ru": 56.1, "Al": 43.9}, "the perfect crystal": "RuAl (CsCl type), Pm-3m (221)", "series": ["The residual resistivity of RuAl (CsCl type) with Ru on sites of Al", "The residual resistivity of RuAl (CsCl type) with defects, about 6 for each 100 of all the crystal's sites", "The residual resistivity of aluminides with the other element on sites of Al, about 6 for each 100 of all the crystal's sites"], "method": "The Kubo–Greenwood formula, summed by our own script on the levels and velocities of plane-wave PAW DFT in VASP 6.6.1, in PBEsol, r²SCAN and LDA, all on structures that PBEsol relaxed at 400 eV on 2×2×2 k-points. Each method has one self-consistent run on each cell, on 8 other inequivalent k-points, at 400 eV, with a Gaussian smearing of 0.1 eV and the PBE PAW datasets Al and Ru. The moments are collinear and began parallel, but were free to turn over, and no other magnetic order was tried. Each spin's resistivity is fitted alone, and the two are combined in parallel, as if no spin flipped. PBEsol comes first, since r²SCAN tends to overestimate metals' moments. Since weak moments are easily lost, each run's charge first settled without spin, and moments of 1.2 μB on each Ru then had 20 steps of plain mixing, before Pulay's. The last relaxations began in the same way. The perfect crystal was run without spin. A periodic cell conducts perfectly by itself, so each one's conductivity, as a mean over directions, was summed with an added scattering rate η of 0.1 to 0.5 eV (a Lorentzian's half width), and fitted to 1/(ρ + aη) + cη. The result is the cells' mean ρ, and the extrapolation is our own. The atoms are at rest, so it leaves out phonons, as well as grain boundaries, surfaces, spin–orbit coupling and localisation beyond the cell.", "structures found by": "Three supercells of different shapes each had 106 Ru and 106 Al sites. In each, 13 random Al atoms were replaced by Ru. Each cell was shaken and relaxed on the learned potential PET-MAD, and PBEsol then relaxed its atoms and its cell. PBEsol relaxed it again with spin, both from there and from the unrelaxed sites, and the lower end was kept. The disorder is frozen in, and wasn't annealed. We didn't calculate whether the crystal would hold so much, or would hold it in this form, so a real film may instead have other defects, clusters or a second phase.", "our tests": "We compared about 680 of our results with about 3 defects for each 100 sites, in PBEsol, with the dilute limit by another method and program, which they needn't match exactly. In hosts with ample carriers, about 530 defects with no spin gave a median of 0.99 times that limit, with four fifths between 0.78 and 1.22 times, and all between 0.3 and 2.5. Another 70 weak scatterers, whose limit is under 5 µΩ·cm, gave 0.8 to 2.3 times, and 34 that were run with spin 0.2 to 1.9. In semimetals and other hosts with few carriers, 46 gave 0.1 to 3.3 times. That leaves out the cases that we call unresolved and ten whose guests lay in another place, and no larger amount was compared. The functionals share these errors, so their spread is no bound on them.", "lab check": "This method narrowly passed its lab check on crystals. r²SCAN (or PBEsol, for three with moments) was off by a factor of 1.32 on average, where our limit for passing is 1.35, against the measured residual resistivities of 21 crystals with 2 to 26% of vacancies or solutes. It gave 0.6 to 1.3 times the measured value, but 3.5 times for one nitride whose perfect crystal is unstable. It put in the right order all ten pairs that differ only in amount, and whose measured values differ by over 20%. None had interstitials or exchanged atoms, and none was of NiAl, TiN, Ru, Mo, Rh or Ir.", "doubts": ["Its moments began parallel, and its electrons' spins never flip. Unaligned moments or spin–orbit coupling could raise the value. r²SCAN tends to overestimate metals' moments."], "results": {"PBEsol": {"the residual resistivity, in µΩ·cm": 46.9, "the same from each cell alone, µΩ·cm": [47.0, 49.0, 44.6], "the same from η of 0.2 to 0.6 eV, µΩ·cm": 49.1, "the same for each spin alone, along the starting moments and against them, as a mean over the cells with spin, µΩ·cm": [98, 90], "the same for the perfect crystal, which should give zero, µΩ·cm": 0.2, "states at the Fermi level, per eV and atom": 0.75, "the perfect crystal's states there": 0.81, "mean and largest size of an atom's moment, μB": [0.06, 1.31], "each cell's net moment and the sum of its atoms' moments' sizes, μB": [[13.6, 14.8], [16.7, 17.1], [7.6, 8.5]]}, "r²SCAN": {"the residual resistivity, in µΩ·cm": 45.5, "the same from each cell alone, µΩ·cm": [46.5, 46.6, 43.5], "the same from η of 0.2 to 0.6 eV, µΩ·cm": 47.7, "the same for each spin alone, along the starting moments and against them, as a mean over the cells with spin, µΩ·cm": [100, 82], "the same for the perfect crystal, which should give zero, µΩ·cm": 0.2, "states at the Fermi level, per eV and atom": 0.67, "the perfect crystal's states there": 0.78, "mean and largest size of an atom's moment, μB": [0.1, 1.55], "each cell's net moment and the sum of its atoms' moments' sizes, μB": [[22.8, 22.8], [23.3, 25.1], [14.2, 17.1]]}, "LDA": {"the residual resistivity, in µΩ·cm": 48.9, "the same from each cell alone, µΩ·cm": [48.6, 52.4, 45.5], "the same from η of 0.2 to 0.6 eV, µΩ·cm": 51.1, "the same for each spin alone, along the starting moments and against them, as a mean over the cells with spin, µΩ·cm": [100, 95], "the same for the perfect crystal, which should give zero, µΩ·cm": 0.2, "states at the Fermi level, per eV and atom": 0.8, "the perfect crystal's states there": 0.81, "mean and largest size of an atom's moment, μB": [0.05, 1.19], "each cell's net moment and the sum of its atoms' moments' sizes, μB": [[11.5, 11.9], [12.6, 12.7], [6.5, 6.9]]}}, "the methods' range, as % of their mean": 7, "the resistivity over the number of defects for each 100 of all the sites, µΩ·cm": {"PBEsol": 7.6, "r²SCAN": 7.4, "LDA": 8.0}, "the relaxed cells, in PBEsol": {"density, g/cm³": 8.58, "the perfect crystal's density, g/cm³": 8.06, "swelling over the perfect crystal with as many sites, % by volume (unsure by 0.5 points or more)": 0.6, "the largest principal strain of any cell against the perfect crystal, at equal volumes, % (unsure by up to 2 points)": 0.4, "rms move of the atoms from their sites, Å": 0.06, "shortest and typical distance from an atom of the first element to the nearest of the second, Å": {"Al–Al": [2.88, 2.94], "Al–Ru": [2.49, 2.56], "Ru–Ru": [2.51, 2.61]}}, "the first cell": {"vectors, Å": [[-0.001, -11.905, 5.967], [2.986, -5.958, -11.946], [14.938, 2.979, 2.988]], "atoms, Å": [["Al", 4.44, -10.38, -7.44], ["Al", 4.47, -16.39, -4.47], ["Al", 4.49, -13.4, -4.49], ["Al", 4.46, -13.35, -1.54], ["Al", 4.48, -10.4, -4.47], ["Al", 4.46, -10.39, -1.48], ["Al", 4.49, -10.43, 1.47], ["Al", 4.51, -10.42, 4.46], ["Al", 4.47, -7.47, -7.45], ["Al", 4.49, -7.43, -4.47], ["Al", 4.48, -7.45, -1.52], ["Al", 4.49, -7.44, 4.51], ["Al", 4.42, -4.53, -7.48], ["Al", 4.46, -4.49, -4.48], ["Al", 4.45, -4.5, -1.49], ["Al", 7.48, -10.39, -7.42], ["Al", 4.47, -13.37, 1.48], ["Al", 4.47, -1.45, -1.44], ["Al", 4.49, -1.49, 1.49], ["Al", 7.48, -16.4, -4.45], ["Al", 7.47, -13.37, -1.51], ["Al", 7.48, -10.39, -4.47], ["Al", 7.48, -10.42, -1.49], ["Al", 7.42, -10.4, 1.45], ["Al", 7.46, -10.42, 4.45], ["Al", 7.47, -7.45, -7.45], ["Al", 7.45, -7.41, -4.49], ["Al", 7.51, -7.47, -1.54], ["Al", 7.45, -7.45, 1.52], ["Al", 10.44, -13.4, -4.48], ["Al", 7.48, -4.49, -7.46], ["Al", 7.53, -4.43, -1.52], ["Al", 7.47, -4.44, 1.5], ["Al", 10.49, -10.38, -7.44], ["Al", 7.47, -1.47, -1.5], ["Al", 7.42, -1.54, 1.52], ["Al", 10.47, -7.45, -7.47], ["Al", 10.41, -4.44, -10.39], ["Al", 10.5, -13.34, -1.53], ["Al", 10.46, -10.41, -4.48], ["Al", 10.46, -10.42, 1.45], ["Al", 10.45, -7.42, -4.48], ["Al", 10.44, -7.43, -1.48], ["Al", 10.45, -7.43, 1.5], ["Al", 10.46, -7.45, 4.48], ["Al", 13.46, -13.41, -4.51], ["Al", 10.51, -4.52, -7.49], ["Al", 10.47, -4.47, -4.47], ["Al", 10.47, -4.49, -1.46], ["Al", 10.47, -4.45, 1.46], ["Al", 10.46, -4.46, 4.49], ["Al", 10.47, -1.49, -4.49], ["Al", 10.46, -1.51, 1.5], ["Al", 13.44, -7.44, -7.47], ["Al", 10.46, 1.48, 1.51], ["Al", 13.43, -13.41, -1.5], ["Al", 13.46, -10.37, -4.49], ["Al", 13.43, -10.4, -1.5], ["Al", 13.45, -10.36, 1.46], ["Al", 13.44, -10.38, 4.47], ["Al", 13.47, -7.42, -4.49], ["Al", 13.45, -7.44, -1.49], ["Al", 13.45, -7.42, 1.51], ["Al", 13.41, -7.46, 4.46], ["Al", 13.42, -7.43, 7.46], ["Al", 13.43, -4.48, -7.47], ["Al", 13.43, -4.48, -4.47], ["Al", 13.42, -4.45, -1.49], ["Al", 13.43, -4.45, 1.49], ["Al", 13.44, -4.46, 4.47], ["Al", 16.41, -10.4, -4.47], ["Al", 13.48, -1.55, -4.49], ["Al", 13.47, -1.5, -1.5], ["Al", 13.47, -1.55, 1.53], ["Al", 13.43, -1.48, 4.45], ["Al", 13.46, 1.53, 1.55], ["Al", 16.43, -4.47, -7.49], ["Al", 16.43, -10.42, -1.49], ["Al", 16.44, -10.42, 1.49], ["Al", 1.49, -13.4, 1.49], ["Al", 16.41, -7.44, -4.46], ["Al", 16.41, -7.42, -1.47], ["Al", 1.49, -10.41, -1.5], ["Al", 1.5, -10.42, 4.45], ["Al", 16.43, -4.48, -4.47], ["Al", 16.43, -4.47, -1.48], ["Al", 1.46, -7.48, -1.53], ["Al", 1.49, -7.46, 1.53], ["Al", 16.41, -1.47, -4.45], ["Al", 1.49, -4.44, -4.47], ["Al", 1.46, -4.42, -1.55], ["Al", 1.48, -4.44, 1.5], ["Al", 1.51, -1.5, -1.51], ["Ru", 2.99, -11.89, -8.95], ["Ru", 2.99, -17.85, -5.98], ["Ru", 2.99, -14.9, -5.99], ["Ru", 2.99, -14.9, -3.0], ["Ru", 2.98, -11.9, -5.96], ["Ru", 2.98, -11.9, -3.0], ["Ru", 2.98, -11.89, -0.01], ["Ru", 3.0, -11.88, 2.99], ["Ru", 2.97, -8.93, -8.96], ["Ru", 2.97, -8.93, -5.96], ["Ru", 2.99, -8.93, -2.98], ["Ru", 3.0, -8.88, 0.03], ["Ru", 4.49, -7.23, 1.48], ["Ru", 3.03, -8.9, 2.98], ["Ru", 2.97, -5.97, -8.96], ["Ru", 2.97, -5.97, -5.97], ["Ru", 2.98, -5.96, -2.97], ["Ru", 2.92, -5.96, -0.05], ["Ru", 4.5, -4.66, 1.46], ["Ru", 2.97, -5.93, 3.05], ["Ru", 3.01, -2.96, -5.98], ["Ru", 3.02, -2.95, -2.97], ["Ru", 3.0, -3.02, 0.02], ["Ru", 2.97, 0.01, 0.0], ["Ru", 5.99, -14.91, -5.98], ["Ru", 7.44, -13.41, -4.45], ["Ru", 5.96, -14.91, -2.96], ["Ru", 5.98, -11.9, -5.98], ["Ru", 5.98, -11.89, -3.0], ["Ru", 5.98, -11.93, -0.02], ["Ru", 6.0, -11.94, 2.95], ["Ru", 6.0, -8.98, -8.98], ["Ru", 5.97, -8.93, -5.98], ["Ru", 5.98, -8.93, -2.98], ["Ru", 5.96, -8.88, 0.01], ["Ru", 5.94, -8.9, 2.98], ["Ru", 7.53, -7.48, 4.5], ["Ru", 5.97, -8.93, 5.97], ["Ru", 5.96, -5.98, -8.94], ["Ru", 5.98, -5.92, -5.96], ["Ru", 7.46, -4.27, -4.5], ["Ru", 6.0, -5.91, -2.98], ["Ru", 6.04, -5.96, -0.08], ["Ru", 6.01, -5.94, 3.06], ["Ru", 5.9, -2.99, -6.05], ["Ru", 7.43, -1.71, -4.52], ["Ru", 5.92, -2.97, -2.93], ["Ru", 5.95, -3.02, -0.02], ["Ru", 5.93, -3.02, 2.97], ["Ru", 6.0, 0.01, 0.0], ["Ru", 8.96, -14.87, -2.95], ["Ru", 8.96, -11.91, -5.97], ["Ru", 8.97, -11.89, -3.0], ["Ru", 10.48, -10.4, -1.48], ["Ru", 8.94, -11.94, 0.02], ["Ru", 8.91, -11.92, 2.91], ["Ru", 10.47, -10.62, 4.47], ["Ru", 8.97, -8.91, -5.96], ["Ru", 8.98, -8.92, -2.99], ["Ru", 8.96, -8.93, 0.01], ["Ru", 8.98, -8.98, 2.99], ["Ru", 8.97, -8.98, 5.96], ["Ru", 8.95, -5.98, -8.93], ["Ru", 8.96, -5.91, -5.95], ["Ru", 8.95, -5.91, -3.01], ["Ru", 8.92, -5.95, 0.01], ["Ru", 8.95, -5.95, 2.99], ["Ru", 9.03, -2.98, -6.04], ["Ru", 9.03, -2.94, -2.95], ["Ru", 10.48, -1.26, -1.46], ["Ru", 8.98, -2.92, -0.03], ["Ru", 8.97, -2.99, 2.98], ["Ru", 8.91, 0.02, 0.06], ["Ru", 11.96, -14.87, -3.01], ["Ru", 11.95, -11.92, -5.95], ["Ru", 11.98, -11.89, -3.02], ["Ru", 11.98, -11.9, 0.02], ["Ru", 12.01, -11.91, 2.92], ["Ru", 11.96, -8.92, -5.95], ["Ru", 11.95, -8.91, -2.99], ["Ru", 11.95, -8.9, 0.0], ["Ru", 11.92, -8.97, 2.98], ["Ru", 11.93, -8.97, 5.96], ["Ru", 11.95, -5.97, -9.0], ["Ru", 11.95, -5.96, -5.97], ["Ru", 11.95, -5.96, -2.98], ["Ru", 11.96, -5.96, 0.01], ["Ru", 11.94, -5.95, 2.98], ["Ru", 11.95, -5.95, 5.98], ["Ru", 11.94, -2.98, -5.97], ["Ru", 11.91, -2.94, -2.96], ["Ru", 11.94, -2.93, -0.02], ["Ru", 11.95, -2.99, 2.99], ["Ru", 12.03, 0.01, 0.06], ["Ru", 11.96, 0.0, 2.96], ["Ru", 14.94, -14.88, -2.99], ["Ru", 16.39, -13.37, -1.48], ["Ru", 14.92, -11.9, -2.99], ["Ru", 14.92, -11.9, 0.0], ["Ru", 14.9, -11.88, 2.97], ["Ru", 14.96, -8.92, -5.99], ["Ru", 14.94, -8.93, -2.98], ["Ru", 14.94, -8.93, 0.0], ["Ru", 14.94, -8.92, 2.98], ["Ru", 1.49, -10.43, 1.48], ["Ru", 14.93, -8.91, 5.98], ["Ru", 14.95, -5.94, -5.98], ["Ru", 14.93, -5.94, -2.98], ["Ru", 14.91, -5.95, 0.01], ["Ru", 14.94, -5.95, 3.0], ["Ru", 14.92, -5.95, 5.98], ["Ru", 4.44, -13.4, -7.44], ["Ru", 14.95, -3.0, -5.98], ["Ru", 14.94, -2.99, -2.99], ["Ru", 14.93, -2.98, -0.01], ["Ru", 14.98, -2.98, 3.0], ["Ru", 14.89, 0.03, 0.01], ["Ru", 14.95, 0.01, 2.98], ["Ru", 4.49, -7.46, -10.45]]}, "run_times": ["relaxations with the learned potential PET-MAD, and not DFT, 4 runs (212 atoms): 26 to 32 s each on 4 vCPUs (AMD EPYC).", "PBEsol relaxation, in VASP, 10 runs (212 atoms): 563 to 11,495 s each on 32 vCPUs (AMD EPYC, Intel Xeon).", "r²SCAN single point with optical matrix elements, in VASP, 6 runs (212 atoms): 1,900 to 16,771 s each on 32 vCPUs (AMD EPYC, Intel Xeon).", "PBEsol single point with optical matrix elements, in VASP, 6 runs (212 atoms): 965 to 7,421 s each on 32 vCPUs (AMD EPYC, Intel Xeon).", "LDA single point with optical matrix elements, in VASP, 6 runs (212 atoms): 1,950 to 6,775 s each on 32 vCPUs (AMD EPYC)."]}